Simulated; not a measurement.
{"formula": "Rh2Pd3Pt2", "space_group": "P-1", "property": "plasma frequency and Fermi velocity", "method": {"name": "r²SCAN", "program": "The DFT code and BoltzTraP2 26.3.1", "known_error": "In our tests on 28 metals, its plasma frequencies missed the measured ones by 13% in the median and were mostly too high, most of all in the magnets Fe and FeSn, at 1.7 and 2.6 times the measured."}, "notes": ["BoltzTraP2 interpolated the bands from 9862 irreducible k-points. The sums over the Fermi surface are at 300 K, without spin–orbit coupling. The plasma frequency is Drude's, unscreened. All electrons are taken to have one mean free path λ, which isn't calculated. Correlations that make electrons heavier are left out.", "These are the figures of the magnetic order that is given, and can change much with that order.", "The remaining notes are on the crystal's structure and ground state.", "The magnetic orders were compared without spin–orbit coupling, which is strong on Rh, and can change which is lowest.", "r²SCAN can give a metal moments that are too large, or that the real one lacks, and can choose the wrong order."], "caution": "Some of these results are doubtful; see the notes after them.", "values": {"plasma_frequency_eV": 5.23, "rms_fermi_velocity_1e5_m_per_s": 3.7, "resistivity_times_mean_free_path_1e-16_ohm_m2": 7.77, "lowest_plasma_frequency_eV": 4.81, "highest_plasma_frequency_eV": 5.58, "resistivity_times_mean_free_path_along_best_axis_1e-16_ohm_m2": 6.95, "resistivity_times_mean_free_path_along_worst_axis_1e-16_ohm_m2": 8.95, "spin_polarisation_of_current_percent": -14}, "structure": {"cell": {"a": 4.77, "b": 4.771, "c": 4.784, "alpha": 99.76, "beta": 99.43, "gamma": 99.68}, "sites": [["Rh", "2i", 0.1399, 0.2837, 0.5656], ["Pd", "1a", 0, 0, 0], ["Pd", "2i", 0.2862, 0.5708, 0.1444], ["Pt", "2i", 0.4244, 0.8554, 0.7109]], "relaxed_in": "r²SCAN", "starting_structure": "a calculated one from the Alexandria database"}, "ground_state": {"method": "r²SCAN", "program": "dft", "energy_above_hull_meV_per_atom": 40, "magnetic_order": "ferromagnetic"}, "notes_on_the_results": {"notes": ["The plasma frequency is 5.58 eV at 10° from [111], 5.27 at 17° from [01−1] and 4.81 at 16° from [1−10], with a root mean square of 5.23.", "The resistivity times λ is 6.95 × 10⁻¹⁶ Ω m² at 10° from [111], 7.67 at 16° from [01−1] and 8.95 at 18° from [1−10], with a harmonic mean of 7.77.", "The mean plasma frequency is 3.43 eV for the majority spin and 3.95 eV for the minority spin, which add in squares. In these sums the two spins have 0.51 and 0.62 states per eV and atom, with root-mean-square velocities of 3.61 and 3.76 × 10⁵ m/s. With one relaxation time, the current's spin polarisation is 14%, in favour of the minority spin.", "These figures aren't quite converged: between the two densest k-meshes that were used, the lowest, the middle and the highest plasma frequency differ by 0.20, 0.23 and 0.21 eV, and their root mean square by 4%."]}, "run_times": {"this_property": ["r²SCAN single point with band energies, 32 runs (7 atoms, 1,008 k-points, spin-polarised): from 24 s (bands at 548 k-points) to 2.8 min (bands at 501 k-points) on 16 vCPUs, summing to 32 min.", "BoltzTraP2, band interpolation and Boltzmann transport, 2 runs (7 atoms, 17 bands): 17 s (406 irreducible k-points) and 22 s (1,192 irreducible k-points) on 4 vCPUs (AMD EPYC).", "BoltzTraP2, band interpolation and Boltzmann transport, 2 runs (7 atoms, 17 bands): 49 s (3,502 irreducible k-points) and 4.5 min (9,862 irreducible k-points) on 32 vCPUs (AMD EPYC).", "Together these used 11 vCPU-hours."]}}